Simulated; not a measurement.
{"formula": "Ti3Ir", "space_group": "Fm-3m", "property": "Bader charges", "method": {"name": "r²SCAN, with Bader's analysis of the density", "program": "our DFT code", "known_error": "In our tests on over 100 crystals, our DFT code's and VASP's mean charges of an element differed by 0.01 e in the median, and by about 0.3 e at most, in perchlorates, where our DFT code's match a calculation with all the electrons."}, "notes": ["Sites are numbered by element in the order of the structure's list, and are given only where an element's atoms differ by 0.05 e or more.", "A Bader charge is not an oxidation state: in a salt it's usually smaller, and in an alloy it also counts how the atoms share the space.", "Our own script averages the atoms' charges, and gives any maximum of the density on a bond between two like atoms of a non-metal or metalloid to those atoms.", "Electrons between the atoms, as in an electride, count as an atom's unless the density has a maximum there.", "The values leave out spin–orbit coupling.", "The remaining notes are on the crystal's structure and ground state.", "r²SCAN can give a metal moments that are too large, or that the real one lacks, and can choose the wrong order."], "caution": "The crystal's structure or ground state is in some doubt; see the notes after the results.", "structure": {"cell": {"a": 6.3}, "sites": [["Ti", "4a", 0, 0, 0], ["Ti", "8c", 0.25, 0.25, 0.25], ["Ir", "4b", 0.5, 0.5, 0.5]], "relaxed_in": "r²SCAN", "starting_structure": "a calculated one from the Open Quantum Materials Database"}, "values": {"mean_charges_e": {"Ti": 1.07, "Ir": -3.22}, "charges_of_unlike_sites_e": {"Ti1": 0.78, "Ti2": 1.22}, "mean_basin_volumes_Å3": {"Ti": 11.1, "Ir": 29.1}}, "ground_state": {"method": "r²SCAN", "program": "our DFT code", "energy_above_hull_meV_per_atom": 0, "magnetic_order": "antiferromagnetic"}, "notes_on_the_results": {"notes": ["The remaining notes are on the crystal's structure and ground state.", "In its magnetic order, a distortion strains the crystal by up to 0.6%, which is averaged out in the structure that is given."]}, "run_times": {"this_property": ["Our DFT code, r²SCAN single point with Bader charges (8 atoms, 1,728 k-points, spin-polarised): 25 s on 16 vCPUs (AMD EPYC)."]}}